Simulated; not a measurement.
{"material": "amorphous SiO₂/largely crystalline HfO₂ with an oxide layer of 75% Ge and 25% Ca", "family": "dipole layers between amorphous silica and largely crystalline hafnia", "design": {"dopant": "Ge", "codopant": "Ca", "share": 25}, "added_cations_1e14_per_cm2": {"Ca": 1.81, "Ge": 5.44}, "method": "Learned potentials made this structure. NEP89 quenched the two films, and PET-MAD relaxed them, and then, with every mass set to 25 u, melted the middle of the stack at 5000 K, held it at 3200 K for 4.5 ps, cooled it to 1400 K in 9 ps and then to 100 K, and relaxed it. r²SCAN at 500 eV (PAW, Γ point, dipole correction) then relaxed it for up to 12 steps, towards 0.12 eV/Å. Atoms tagged 0 stayed where the potentials put them, and those tagged 2 moved as one body. The undoped stacks' and crystalline oxides' values were calculated beforehand in the DFT code, with the same PAW files. A threshold shift is the vacuum step of a blank, which is the same stack with a layer of HfO₂, less this stack's.", "check_against_measurements": "This method missed its check: for six elements, differences between mean shifts were 0.32 V off, where 0.25 was allowed and predicting no change gives 0.44. That supports a large change's direction, and not its size. The other quantities are unchecked. No measured shift was compared for Ca. No measured shift was compared for Ge.", "limits": "There is no silicon channel, gate metal or fixed charge, and the layer was put at the interface by hand. The potentials have no explicit long-range electrostatics. PET-MAD's energies favour large dipoles more than r²SCAN's do, so it probably exaggerates differences between layers. The slab's free faces can set its gap. The melt's height is fixed by an assumed volume for each oxide, which the added thickness mostly repeats.", "note": "This is one small glass. Its step scatters from glass to glass by 0.6 to 1.2 V, depending on the layer, so only the mean of many is a prediction. A state's shares are as the DFT code divides it among the atoms, and another division would give other shares.", "zero_of_the_shifts": "The blank only adds HfO₂ to HfO₂, which should shift nothing, yet its vacuum step lies 0.26 ± 0.05 V from that of the stack with no layer, for an unknown cause. So the zero of these shifts is unsure by about that much, and those from the blank were mostly more negative than the measured ones. This layer's mean shift is negative from the blank and positive from the stack with no layer, so the calculation doesn't show which way it moves a threshold.", "threshold_shift_of_all_cells_V": {"mean": -0.26, "standard_error": 0.087, "cells": 128, "mean_from_the_stack_with_no_layer": 0.005}, "r2SCAN": {"vacuum_step_hafnia_less_silica_eV": -0.55, "slab_gap_eV": 3.542, "highest_filled_state_shares": {"Si": 0.0, "O": 0.94, "Hf": 0.06, "Ca": 0.0, "Ge": 0.0}, "lowest_empty_state_shares": {"Si": 0.04, "O": 0.6, "Hf": 0.11, "Ca": 0.03, "Ge": 0.23}, "threshold_shift_V": -0.301, "largest_force_left_eV_per_angstrom": 0.313, "dopants": {"Ca": {"effective_coordination_number": 4.29, "oxygen_bond_angstrom": 2.335, "share_of_its_oxygens_on_Si": 0.5, "share_of_its_oxygens_on_Hf": 0.62}, "Ge": {"effective_coordination_number": 4.11, "oxygen_bond_angstrom": 1.766, "share_of_its_oxygens_on_Si": 0.3, "share_of_its_oxygens_on_Hf": 0.45}}, "Si_O_Si_bridges": 42, "oxygens_on_one_Si": 12, "O_O_bonds": 0}, "structure_from_the_learned_potentials": {"cell_angstrom": [10.5, 10.5, 29.0], "elements": "Si O Si O O O O O O Si O O O O Si Si O Si O Si O O O O Si O Si Si O O Si O O Si Si Si O O O Si O Si O O O Si Si Si Si O O O O O O O O O O O Si Si O O Si O O Si O O O O O O O Hf Hf O O Hf O O O Hf O O Hf O Hf O O Hf O Hf O O Hf Hf O O Hf O O Hf O O O O Hf Hf Hf O O O O O Hf O Hf O O O O O O O O Hf Hf O O O Hf Hf Hf O O O O O O Hf Hf O O Ca Ge O O O O O Ge O O O Ge O Ge O O Ca O O Ge Ge", "tags": "0001010000110101000111100111100111110110010100100001100100011101111000111121211111212121212121111122121121212222111221222221121112212212122212221111111111111111111111", "positions_angstrom": [[9.522, 5.212, 6.424], [1.116, 10.161, 7.634], [8.882, 2.516, 6.417], [1.939, 10.005, 11.637], [2.77, 6.05, 5.592], [7.522, 2.704, 15.745], [8.828, 3.955, 5.64], [6.67, 3.954, 8.99], [2.35, 8.626, 5.709], [1.227, 9.735, 6.045], [7.08, 5.711, 11.789], [9.125, 4.197, 17.306], [7.623, 1.512, 6.15], [4.335, 7.988, 10.294], [9.323, 7.994, 6.364], [3.446, 4.431, 9.126], [2.025, 3.406, 5.329], [4.542, 7.228, 8.875], [2.175, 1.933, 7.38], [3.044, 0.518, 11.056], [8.751, 1.293, 10.63], [0.822, 1.887, 9.562], [2.591, 2.028, 11.484], [5.944, 7.46, 8.056], [6.15, 8.318, 6.676], [4.516, 0.216, 11.639], [8.401, 6.659, 11.756], [9.901, 8.009, 9.495], [2.918, 0.38, 9.435], [8.635, 5.38, 7.792], [1.447, 2.0, 5.922], [6.846, 10.052, 10.445], [6.113, 2.083, 10.854], [4.14, 7.462, 11.851], [8.969, 2.784, 16.545], [1.481, 2.884, 10.676], [1.71, 0.561, 5.202], [4.241, 3.075, 9.396], [5.17, 8.283, 12.772], [3.375, 7.465, 6.16], [9.518, 6.581, 5.581], [9.459, 4.155, 11.692], [7.717, 8.217, 6.256], [4.383, 5.694, 9.397], [3.365, 7.484, 7.785], [2.111, 4.739, 6.305], [1.292, 8.544, 11.744], [8.258, 4.146, 8.767], [6.875, 0.624, 7.316], [3.033, 4.495, 7.601], [9.944, 7.774, 7.87], [7.047, 0.722, 12.802], [0.479, 3.512, 11.801], [5.924, 9.937, 6.768], [8.842, 2.826, 8.015], [0.805, 7.851, 10.332], [4.935, 7.755, 5.705], [0.576, 4.932, 6.804], [10.242, 9.147, 5.675], [8.481, 3.241, 12.585], [8.284, 10.478, 9.785], [5.783, 2.675, 9.401], [5.98, 1.523, 8.308], [9.553, 9.521, 9.928], [6.084, 0.571, 11.477], [9.075, 4.234, 10.141], [8.773, 7.114, 10.236], [1.67, 0.915, 8.532], [10.326, 1.927, 6.045], [8.086, 10.448, 8.161], [2.143, 4.28, 10.114], [9.668, 5.667, 12.238], [2.065, 1.487, 14.605], [0.223, 8.53, 12.951], [1.389, 4.63, 23.794], [3.608, 8.192, 16.134], [8.394, 6.076, 22.264], [3.079, 6.747, 17.335], [0.202, 10.152, 18.561], [2.362, 10.148, 18.882], [10.282, 6.463, 18.07], [8.255, 3.77, 19.746], [6.637, 2.24, 21.788], [10.337, 7.774, 19.566], [1.382, 2.187, 23.731], [4.998, 3.221, 20.076], [3.138, 3.483, 23.37], [2.958, 4.428, 18.923], [6.639, 3.49, 23.374], [1.096, 5.972, 20.166], [4.892, 9.881, 23.79], [3.038, 6.358, 19.256], [10.136, 7.482, 21.773], [5.523, 10.312, 17.959], [1.56, 1.044, 20.175], [1.826, 8.304, 19.453], [10.106, 1.474, 19.466], [9.894, 4.818, 19.199], [6.642, 10.21, 21.977], [8.395, 9.888, 23.788], [6.811, 7.456, 19.569], [3.142, 4.954, 21.978], [5.006, 6.942, 15.287], [6.816, 2.548, 19.759], [10.139, 10.209, 21.967], [7.161, 9.991, 16.869], [3.137, 2.233, 21.782], [1.982, 8.743, 15.224], [4.892, 0.824, 22.268], [10.142, 8.736, 23.356], [1.39, 0.821, 22.256], [10.131, 2.236, 21.776], [2.59, 1.261, 17.474], [3.857, 9.107, 17.937], [8.578, 6.365, 20.15], [8.39, 2.194, 23.74], [4.892, 6.072, 22.267], [5.607, 4.466, 17.014], [3.143, 8.735, 23.36], [6.652, 7.488, 21.782], [3.146, 7.481, 21.778], [3.144, 10.206, 21.97], [4.886, 4.633, 23.798], [4.34, 10.261, 15.839], [6.058, 1.867, 17.905], [1.392, 7.44, 23.726], [4.958, 6.478, 20.028], [3.186, 2.65, 19.668], [9.083, 9.734, 17.098], [8.402, 7.444, 23.739], [6.641, 4.96, 21.985], [8.244, 1.035, 20.162], [8.39, 0.828, 22.262], [1.391, 6.067, 22.26], [6.259, 6.677, 13.371], [4.885, 2.19, 23.744], [0.523, 3.184, 19.168], [4.897, 7.44, 23.737], [8.391, 4.638, 23.795], [10.141, 4.954, 21.974], [4.133, 0.712, 19.519], [6.647, 8.738, 23.366], [10.137, 3.484, 23.366], [1.393, 9.881, 23.781], [6.656, 6.927, 17.659], [1.97, 5.399, 12.919], [0.48, 8.039, 14.656], [10.118, 2.808, 15.371], [9.119, 1.547, 17.604], [4.387, 5.947, 12.418], [8.666, 8.59, 18.799], [10.322, 0.038, 15.696], [6.119, 5.993, 16.337], [4.49, 2.465, 15.513], [7.974, 7.7, 12.905], [7.259, 5.795, 15.022], [3.292, 1.178, 15.845], [6.152, 9.278, 19.441], [5.921, 2.852, 16.429], [2.516, 7.55, 12.19], [9.624, 8.163, 15.794], [9.482, 5.904, 15.918], [0.799, 6.309, 14.564], [10.078, 1.015, 13.122], [8.579, 1.502, 12.389], [0.308, 1.316, 14.704]]}, "structure_after_r2SCAN": {"cell_angstrom": [10.5, 10.5, 29.0], "elements": "Si O Si O O O O O O Si O O O O Si Si O Si O Si O O O O Si O Si Si O O Si O O Si Si Si O O O Si O Si O O O Si Si Si Si O O O O O O O O O O O Si Si O O Si O O Si O O O O O O O Hf Hf O O Hf O O O Hf O O Hf O Hf O O Hf O Hf O O Hf Hf O O Hf O O Hf O O O O Hf Hf Hf O O O O O Hf O Hf O O O O O O O O Hf Hf O O O Hf Hf Hf O O O O O O Hf Hf O O Ca Ge O O O O O Ge O O O Ge O Ge O O Ca O O Ge Ge", "tags": "0001010000110101000111100111100111110110010100100001100100011101111000111121211111212121212121111122121121212222111221222221121112212212122212221111111111111111111111", "positions_angstrom": [[9.522, 5.212, 6.424], [1.116, 10.161, 7.634], [8.882, 2.516, 6.417], [1.91, 9.921, 11.596], [2.77, 6.05, 5.592], [7.389, 1.853, 15.344], [8.828, 3.955, 5.64], [6.67, 3.954, 8.99], [2.35, 8.626, 5.709], [1.227, 9.735, 6.045], [7.08, 5.57, 11.628], [8.861, 3.418, 16.932], [7.623, 1.512, 6.15], [4.337, 8.002, 10.273], [9.323, 7.994, 6.364], [3.454, 4.426, 9.124], [2.025, 3.406, 5.329], [4.542, 7.228, 8.875], [2.175, 1.933, 7.38], [3.018, 0.448, 11.055], [8.655, 1.292, 10.542], [0.814, 1.873, 9.554], [2.586, 1.964, 11.49], [5.944, 7.46, 8.056], [6.15, 8.318, 6.676], [4.482, 0.125, 11.639], [8.379, 6.541, 11.708], [9.896, 7.973, 9.499], [2.916, 0.367, 9.427], [8.635, 5.38, 7.792], [1.447, 2.0, 5.922], [6.787, 10.003, 10.396], [6.05, 2.041, 10.858], [4.143, 7.4, 11.799], [8.767, 1.975, 16.232], [1.497, 2.837, 10.676], [1.71, 0.561, 5.202], [4.244, 3.069, 9.371], [5.159, 8.132, 12.792], [3.375, 7.465, 6.16], [9.518, 6.581, 5.581], [9.467, 4.058, 11.678], [7.717, 8.217, 6.256], [4.39, 5.691, 9.372], [3.365, 7.484, 7.785], [2.111, 4.739, 6.305], [1.288, 8.449, 11.728], [8.258, 4.146, 8.767], [6.875, 0.624, 7.316], [3.033, 4.495, 7.601], [9.944, 7.774, 7.87], [7.017, 0.63, 12.75], [0.498, 3.453, 11.798], [5.924, 9.937, 6.768], [8.842, 2.826, 8.015], [0.818, 7.805, 10.288], [4.935, 7.755, 5.705], [0.576, 4.932, 6.804], [10.242, 9.147, 5.675], [8.542, 3.117, 12.601], [8.241, 10.43, 9.773], [5.784, 2.669, 9.407], [5.98, 1.523, 8.308], [9.494, 9.46, 9.964], [6.035, 0.512, 11.448], [9.102, 4.171, 10.128], [8.803, 7.026, 10.213], [1.67, 0.915, 8.532], [10.326, 1.927, 6.045], [8.086, 10.448, 8.161], [2.16, 4.247, 10.127], [9.636, 5.565, 12.241], [1.932, 0.55, 14.412], [0.227, 8.352, 12.918], [1.136, 3.563, 23.426], [3.291, 7.316, 15.967], [8.141, 5.008, 21.896], [2.805, 5.803, 17.056], [-0.003, 9.467, 18.076], [1.988, 9.231, 18.513], [10.087, 5.569, 17.725], [8.248, 2.575, 19.398], [6.384, 1.173, 21.42], [10.051, 6.786, 19.282], [1.129, 1.12, 23.364], [4.837, 2.359, 19.726], [2.884, 2.416, 23.003], [2.783, 3.518, 18.627], [6.386, 2.422, 23.007], [0.849, 4.988, 19.81], [4.639, 8.814, 23.423], [2.791, 5.417, 18.969], [9.882, 6.415, 21.406], [5.217, 9.417, 17.754], [1.315, 0.103, 19.832], [1.46, 7.447, 19.186], [9.843, 0.686, 19.174], [9.697, 3.884, 18.809], [6.389, 9.142, 21.61], [8.141, 8.82, 23.421], [6.528, 6.452, 19.256], [2.889, 3.886, 21.611], [4.818, 6.212, 15.03], [6.61, 1.567, 19.419], [9.885, 9.142, 21.599], [6.853, 9.136, 16.644], [2.883, 1.165, 21.415], [1.657, 8.392, 15.645], [4.639, -0.243, 21.901], [9.888, 7.669, 22.989], [1.136, -0.246, 21.888], [9.877, 1.169, 21.409], [2.656, 0.498, 17.298], [3.592, 8.149, 17.767], [8.329, 5.32, 19.766], [8.137, 1.127, 23.372], [4.639, 5.005, 21.9], [5.376, 3.587, 16.394], [2.89, 7.668, 22.993], [6.399, 6.421, 21.414], [2.892, 6.414, 21.41], [2.89, 9.138, 21.602], [4.633, 3.566, 23.431], [4.195, 9.316, 15.681], [5.828, 1.023, 17.536], [1.138, 6.372, 23.359], [4.718, 5.476, 19.686], [3.051, 1.706, 19.3], [8.742, 8.948, 16.895], [8.148, 6.377, 23.371], [6.388, 3.893, 21.617], [7.978, -0.009, 19.779], [8.136, -0.239, 21.894], [1.138, 5.0, 21.892], [6.203, 6.436, 13.25], [4.631, 1.123, 23.377], [0.381, 2.294, 18.758], [4.644, 6.373, 23.369], [8.138, 3.571, 23.428], [9.887, 3.887, 21.607], [4.082, -0.21, 19.379], [6.394, 7.67, 22.999], [9.884, 2.417, 22.999], [1.139, 8.814, 23.414], [6.466, 5.938, 17.366], [2.016, 5.311, 12.779], [0.242, 7.862, 14.678], [10.048, 1.977, 15.213], [8.846, 0.718, 17.258], [4.37, 5.834, 12.198], [8.479, 7.738, 18.541], [9.956, -0.869, 15.119], [5.972, 5.156, 15.94], [4.406, 1.449, 15.055], [7.908, 7.529, 12.875], [7.185, 5.227, 14.679], [3.197, 0.263, 15.607], [5.9, 8.249, 19.117], [5.772, 1.933, 16.014], [2.536, 7.487, 12.162], [9.32, 7.419, 15.674], [9.478, 5.213, 15.571], [0.898, 6.168, 14.44], [10.054, 0.699, 12.8], [8.543, 1.388, 12.312], [0.181, 0.539, 14.432]]}, "run_times": ["melt and quench of 2 cells with the learned potential PET-MAD, 64 runs (166 atoms): 2,285 to 4,811 s each on 4 vCPUs (AMD EPYC, Intel Xeon).", "r²SCAN relaxation, 128 runs (166 atoms): 95 to 694 s each on 16 vCPUs (AMD EPYC, Intel Xeon).", "HSE06 single point, 4 runs (166 atoms): 393 to 558 s each on 16 vCPUs (AMD EPYC)."]}